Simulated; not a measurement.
{"formula": "NaYbP2S6", "space_group": "P-1", "property": "a calculation that gave no result", "of": "relaxed structure and ground state", "method": {"name": "vdW-DF2", "program": "VASP 6.6.1", "in_general": "The crystal is relaxed with density functional theory in VASP, a plane-wave PAW code, using vdW-DF2, a nonlocal van der Waals functional, with spin. DFT starts from a learned potential's guess (PET-MAD or PET-OMat) where that lies near the starting structure, and from the starting structure too where the guess goes far. A few collinear magnetic orders are tried wherever a moment survives, and the relaxation keeps the starting symmetry unless such an order lowers it. All this is at 0 K, for perfectly ordered crystals, without zero-point energy, spin–orbit coupling or a Hubbard U. VASP gives the energies, forces and stresses, and our own optimiser moves the atoms and the cell, with the stress corrected for the finite cutoff."}, "notes": ["Its times may leave out other runs that it had begun."], "structure": {"relaxed_in": null, "starting_structure": "a measured one from the Crystallography Open Database", "before_relaxation": {"space_group": "P-1", "cell": {"a": 6.824, "b": 7.037, "c": 9.107, "alpha": 87.17, "beta": 87.62, "gamma": 88.3}, "sites": [["Na", "2i", 0.0317, 0.1023, 0.2323], ["Yb", "2i", 0.4727, 0.6186, 0.2441], ["P", "2i", 0.15, 0.536, 0.5269], ["P", "2i", 0.4341, 0.8913, 0.9355], ["S", "2i", 0.153, 0.5268, 0.7489], ["S", "2i", 0.2023, 0.7959, 0.059], ["S", "2i", 0.2029, 0.7916, 0.4293], ["S", "2i", 0.3329, 0.3335, 0.4425], ["S", "2i", 0.3536, 0.3193, 0.0595], ["S", "2i", 0.3762, 0.0191, 0.7402]]}}, "notes_on_the_results": {"notes": ["It was stopped before it finished."]}, "run_times": {"this_calculation": ["VASP, vdW-DF2 single point, 21 runs: from 2.0 min (20 atoms, 12 k-points, spin-polarised, light settings) to 3.9 h (40 atoms, 32 k-points, spin-polarised, light settings) on 32 vCPUs, summing to 17 h.", "The learned potential PET-OMat, finite-difference Hessian to precondition DFT's relaxation, 3 runs: from 15 s to 16 s (both of those: 20 atoms) on 4 vCPUs (AMD EPYC), summing to 46 s.", "VASP, vdW-DF2 relaxation, 2 runs (20 atoms, spin-polarised): 2.4 h (24 k-points, 12 steps) and 7.6 h (48 k-points, 18 steps) on 32 vCPUs (AMD EPYC).", "VASP, vdW-DF2 single point, unfinished, 2 runs (spin-polarised): 10 h (80 atoms, 20 k-points, light settings) and 10 h (40 atoms, 48 k-points) on 32 vCPUs.", "VASP, vdW-DF2 relaxation, unfinished (40 atoms, 24 k-points, spin-polarised): 10 h on 32 vCPUs (Intel Xeon).", "Together these used 1815 vCPU-hours."]}}